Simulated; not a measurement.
{"formula": "K5AmMo4O16", "space_group": "P2/m", "property": "Bader charges", "method": {"name": "r²SCAN, with Bader's analysis of the density", "program": "our DFT code", "known_error": "In our tests on over 100 crystals, our DFT code's and VASP's mean charges of an element differed by 0.01 e in the median, and by about 0.3 e at most, in perchlorates, where our DFT code's match a calculation with all the electrons."}, "notes": ["Sites are numbered by element in the order of the structure's list, and are given only where an element's atoms differ by 0.05 e or more.", "A Bader charge is not an oxidation state: in a salt it's usually smaller, and in an alloy it also counts how the atoms share the space.", "Our own script averages the atoms' charges, and gives any maximum of the density on a bond between two like atoms of a non-metal or metalloid to those atoms.", "The values leave out spin–orbit coupling.", "The remaining notes are on the crystal's structure and ground state.", "Nearly all the compounds of Am from which the hull is built are copies of like elements' compounds, so a missing competing phase is likelier than usual.", "A partly filled 5f shell has several states in r²SCAN, and a calculation can end in one that is up to 0.1 eV per atom above the lowest, with another gap and another ranking of the magnetic orders. In our tests against measurement, r²SCAN bound trivalent americium too weakly, by about 0.8 eV for each Am atom, and tetravalent by 0.4. So it can make americium divalent where it really isn't.", "The ground state's moments on americium are the spins alone, without the orbital moments that spin–orbit coupling brings. In trivalent americium, the usual kind, the orbital moment cancels the spin, so americium may really have no moment.", "r²SCAN puts the filled 5f levels of americium too high and the empty ones too low, so the real gap may be much wider than r²SCAN's, as it was by 1.5 to 2 eV in our tests of three dioxides.", "With spin–orbit coupling a gap in r²SCAN is usually too narrow, so it needn't be nearer the real one than the gap without.", "r²SCAN can choose the wrong magnetic order, or give one to a crystal that really has none."], "caution": "The crystal's structure or ground state is in some doubt; see the notes after the results.", "values": {"mean_charges_e": {"K": 0.88, "Am": 2.21, "Mo": 2.69, "O": -1.09}, "charges_of_unlike_sites_e": {"O1": -1.06, "O2": -1.01, "O3": -1.05, "O4": -1.17, "O5": -1.14, "O6": -1.06}, "mean_basin_volumes_Å3": {"K": 19.4, "Am": 18.6, "Mo": 10.8, "O": 17.3}}, "structure": {"cell": {"a": 7.803, "b": 6.101, "c": 9.555, "beta": 106.64}, "sites": [["K", "1a", 0, 0, 0], ["K", "2m", 0.4164, 0, 0.8115], ["K", "2n", 0.1493, 0.5, 0.7088], ["Am", "1h", 0.5, 0.5, 0.5], ["Mo", "2m", 0.1907, 0, 0.4084], ["Mo", "2n", 0.2865, 0.5, 0.0946], ["O", "2m", 0.0432, 0, 0.6621], ["O", "2m", 0.2798, 0, 0.2618], ["O", "2n", 0.1001, 0.5, 0.1615], ["O", "2n", 0.4837, 0.5, 0.2532], ["O", "4o", 0.2761, 0.2429, 0.512], ["O", "4o", 0.2867, 0.2683, 0.9855]], "relaxed_in": "r²SCAN", "starting_structure": "a guess, made by putting other elements into another crystal's structure, with its cell estimated from like compounds, by learned potentials and a fit to DFT's volumes"}, "ground_state": {"method": "r²SCAN", "program": "our DFT code", "energy_above_hull_meV_per_atom": 0, "magnetic_order": "ferromagnetic", "kind_of_order_is_decided_in_this_method": false}, "notes_on_the_results": {"notes": ["The remaining notes are on the crystal's structure and ground state.", "The magnetic order is undecided, since the lowest states are too close to rank with confidence.", "The gap depends on the order: in r²SCAN and on the same k-points, another state, with opposed spins and no net moment, has a gap that is 0.07 eV wider."]}, "run_times": {"this_property": ["Our DFT code, r²SCAN single point with Bader charges (26 atoms, 90 k-points, spin-polarised): 43 s on 16 vCPUs (AMD EPYC)."]}}